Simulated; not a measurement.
{"formula": "Pt2AuZn6", "space_group": "Immm", "property": "Mössbauer parameters", "of": {"nucleus": "197Au"}, "method": {"name": "r²SCAN", "program": "dft", "known_error": "Those of linear gold(I) were 11 to 38% too small, and those of square-planar gold(III) up to 1.9 mm/s off, most of all where the measured one is near zero."}, "notes": ["Spin–orbit coupling is left out, which can move the gradients at and beside Pt and Au. In our tests it moved some heavy elements' by next to nothing, and Bi's in Bi₂Se₃ by over half.", "The line was fitted to shifts from −1.47 to +2.45 mm/s, so one outside that range may be further off."], "values": {"sites": {"Au": {"isomer_shift_mm_per_s": null, "quadrupole_splitting_mm_per_s": 1.46, "Vzz_1e21_V_per_m2": 13.8, "asymmetry": 0.03, "Vzz_axis": "along c"}}}, "structure": {"cell": {"a": 4.309, "b": 6.402, "c": 11.232}, "sites": [["Pt", "4i", 0, 0, 0.3322], ["Au", "2a", 0, 0, 0], ["Zn", "4h", 0, 0.2663, 0.5], ["Zn", "8l", 0, 0.2841, 0.1721]], "relaxed_in": "r²SCAN", "starting_structure": "a calculated one from the Alexandria database"}, "ground_state": {"method": "r²SCAN", "program": "dft", "energy_above_hull_meV_per_atom": 90, "magnetic_order": "none"}, "notes_on_the_results": {"notes": ["The parameters are for atoms at rest. Velocities are for the γ ray of 77.3 keV. The splitting has the sign of eQVzz, for the ground level's tabulated quadrupole moment Q of +547 mb (Stone, IAEA, INDC(NDS)-0833, 2021).", "At Au the isomer shift comes out as +5.37 mm/s.", "At Au, a coarser mesh of k-points changes the quadrupole splitting by 0.08 mm/s.", "By Löwdin's projections in the DFT code, Au's d orbitals hold 9.80 electrons, and dxy + dx²−y² − (dxz + dyz)/2 − dz² is −0.02, with z along the axis of Vzz. These counts move charge from anions to cations, so they compare only between sites with like neighbours, and to about 0.03 electron. A positive imbalance makes Vzz more positive, but uneven p orbitals, which aren't counted, often outweigh it.", "The isomer shift is against a source in Pt, from the density at the nucleus by a straight line that is fitted to the measured shifts of 12 sites. It misses those by nearly a fifth of their range, so the shift isn't given as a value."]}, "run_times": {"this_property": ["r²SCAN single point with electric field gradients (9 atoms, 2,560 k-points): 2.2 min on 4 vCPUs (Intel Xeon).", "r²SCAN single point with electric field gradients on a coarser k-mesh as a check (9 atoms, 1,280 k-points): 64 s on 4 vCPUs (Intel Xeon).", "r²SCAN single point (9 atoms, 540 k-points): 57 s on 4 vCPUs (Intel Xeon).", "Together these used 17 vCPU-minutes."]}}